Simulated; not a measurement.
{"formula": "Pd5Au7", "space_group": "C2/m", "property": "plasma frequency and Fermi velocity", "method": {"name": "r²SCAN", "program": "The DFT code and BoltzTraP2 26.3.1", "known_error": "In our tests on 28 metals, its plasma frequencies missed the measured ones by 13% in the median and were mostly too high, most of all in the magnets Fe and FeSn, at 1.7 and 2.6 times the measured."}, "notes": ["BoltzTraP2 interpolated the bands from 6432 irreducible k-points. The sums over the Fermi surface are at 300 K, without spin–orbit coupling. The plasma frequency is Drude's, unscreened. All electrons are taken to have one mean free path λ, which isn't calculated. Correlations that make electrons heavier are left out."], "structure": {"cell": {"a": 14.673, "b": 2.861, "c": 10.606, "beta": 117.74}, "sites": [["Pd", "2a", 0, 0, 0], ["Pd", "4i", 0.1674, 0, 0.5009], ["Pd", "4i", 0.3064, 0, 0.2524], ["Au", "2d", 0, 0.5, 0.5], ["Au", "4i", 0.0286, 0, 0.7509], ["Au", "4i", 0.3328, 0, 0.9966], ["Au", "4i", 0.3584, 0, 0.7461]], "relaxed_in": "r²SCAN", "starting_structure": "a calculated one from the Alexandria database"}, "values": {"plasma_frequency_eV": 5.58, "rms_fermi_velocity_1e5_m_per_s": 7.59, "resistivity_times_mean_free_path_1e-16_ohm_m2": 12.3, "lowest_plasma_frequency_eV": 4.91, "highest_plasma_frequency_eV": 5.98, "resistivity_times_mean_free_path_along_best_axis_1e-16_ohm_m2": 9.92, "resistivity_times_mean_free_path_along_worst_axis_1e-16_ohm_m2": 16.1}, "ground_state": {"method": "r²SCAN", "program": "dft", "energy_above_hull_meV_per_atom": 31, "magnetic_order": "none"}, "notes_on_the_results": {"notes": ["The plasma frequency is 5.98 eV along b, 5.80 along a and 4.91 normal to the ab plane, with a root mean square of 5.58. On their own k-mesh, these sums have 0.34 states per eV and atom at the Fermi level.", "The resistivity times λ is 9.92 × 10⁻¹⁶ Ω m² along b, 12.4 at 3° from a and 16.1 at 3° from the normal to the ab plane, with a harmonic mean of 12.3."]}, "run_times": {"this_property": ["r²SCAN single point with band energies, 20 runs (12 atoms, 240 k-points): from 12 s (bands at 111 k-points) to 62 s (bands at 714 k-points) on 16 vCPUs, summing to 12 min.", "BoltzTraP2, band interpolation and Boltzmann transport, 4 runs (12 atoms, 14 bands): from 13 s (111 irreducible k-points) to 40 s (2,178 irreducible k-points) on 4 vCPUs (AMD EPYC), summing to 85 s.", "BoltzTraP2, band interpolation and Boltzmann transport (12 atoms, 14 bands, 6,432 irreducible k-points): 1.7 min on 32 vCPUs (Intel Xeon).", "Together these used 4.2 vCPU-hours."]}}